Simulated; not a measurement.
{"formula": "YMgCu2", "space_group": "Amm2", "property": "Bader charges", "method": {"name": "r²SCAN, with Bader's analysis of the density", "program": "our DFT code", "known_error": "In our tests on over 100 crystals, our DFT code's and VASP's mean charges of an element differed by 0.01 e in the median, and by about 0.3 e at most, in perchlorates, where our DFT code's match a calculation with all the electrons."}, "notes": ["Sites are numbered by element in the order of the structure's list, and are given only where an element's atoms differ by 0.05 e or more.", "A Bader charge is not an oxidation state: in a salt it's usually smaller, and in an alloy it also counts how the atoms share the space.", "Our own script averages the atoms' charges, and gives any maximum of the density on a bond between two like atoms of a non-metal or metalloid to those atoms.", "Electrons between the atoms, as in an electride, count as an atom's unless the density has a maximum there."], "caution": "The crystal's structure or ground state is in some doubt; see the notes after the results.", "values": {"mean_charges_e": {"Y": 1.58, "Mg": 1.41, "Cu": -1.49}, "charges_of_unlike_sites_e": {"Cu1": -1.44, "Cu2": -1.55}, "mean_basin_volumes_Å3": {"Y": 17.0, "Mg": 8.1, "Cu": 26.0}}, "structure": {"cell": {"a": 4.033, "b": 3.757, "c": 10.185}, "sites": [["Y", "2a", 0, 0, 0], ["Mg", "2b", 0.5, 0, 0.2894], ["Cu", "2a", 0, 0, 0.7185], ["Cu", "2b", 0.5, 0, 0.5859]], "relaxed_in": "r²SCAN", "starting_structure": "a calculated one from the Alexandria database"}, "ground_state": {"method": "r²SCAN", "program": "our DFT code", "energy_above_hull_meV_per_atom": 69, "magnetic_order": "none"}, "notes_on_the_results": {"notes": ["The remaining notes are on the crystal's structure and ground state.", "Another structure of this formula, one built by analogy with a form of CeMgCu₂, in space group P6_3/mmc, lies 49 meV per atom below the crystal."]}, "run_times": {"this_property": ["Our DFT code, r²SCAN single point with Bader charges (4 atoms, 3,024 k-points): 79 s on 4 vCPUs (Intel Xeon)."]}}